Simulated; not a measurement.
{"formula": "LiSbF4", "space_group": "P2_13", "property": "band gap", "method": {"name": "HSE06, without phonons or spin–orbit coupling, but for the values that name the coupling", "program": "dft"}, "notes": ["HSE06's band edges were sought on its k-mesh, at points where the ground state's bands lie at or near their edges, and where its own levels pointed to a narrower gap. So a place that symmetry doesn't fix is usually taken from those bands, and is only rough.", "The change that spin–orbit coupling makes to the gap is from HSE06 made self-consistent with it.", "Coordinates of k are in the reciprocal axes of the conventional cell."], "caution": "The crystal's structure or ground state is in some doubt; see the notes after the results.", "values": {"band_gap_eV": 6.68, "gap_type": "indirect", "valence_top_at": "near k = (0.33, 0, 0)", "conduction_bottom_at": "M", "least_direct_gap_eV": 6.78, "least_direct_gap_at": "near k = (0.4, 0.4, 0)", "band_gap_with_spin_orbit_eV": 6.61, "least_direct_gap_with_spin_orbit_eV": 6.69}, "structure": {"cell": {"a": 6.845}, "sites": [["Li", "4a", 0.0837, 0.0837, 0.0837], ["Sb", "4a", 0.3999, 0.3999, 0.3999], ["F", "4a", 0.928, 0.928, 0.928], ["F", "12b", 0.039, 0.6252, 0.1806]], "relaxed_in": "r²SCAN", "starting_structure": "a calculated one from the Materials Project"}, "ground_state": {"method": "r²SCAN", "program": "dft", "energy_above_hull_meV_per_atom": 0, "band_gap_eV": 5.8, "band_gap_with_spin_orbit_eV": 5.72, "magnetic_order": "none"}, "notes_on_the_results": {"notes": ["The remaining notes are on the crystal's structure and ground state.", "Learned potentials relaxed some other structures of this formula and put them higher, and DFT didn't calculate them, so one may still be lower."], "on_the_method": {"known_error": "In our tests on 19 halides to which it gave over 6 eV, HSE06 was 2 eV narrower than the measured gap on average."}}, "run_times": {"this_property": ["HSE06 single point with band energies, 2 runs (24 atoms, 3×3×3 k-mesh): 39 s (bands at 5 k-points) and 43 s (bands at 3 k-points) on 16 vCPUs (AMD EPYC).", "HSE06+SOC single point with band energies (24 atoms, 3×3×3 k-mesh, bands at 3 k-points): 3.6 min on 32 vCPUs (AMD EPYC).", "Together these used 2.3 vCPU-hours."]}}